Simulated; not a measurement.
{"formula": "Hf3Ni2Zn", "space_group": "P4/mmm", "property": "optical response and colour of a metal", "method": {"name": "r²SCAN", "program": "dft", "known_error": "In our tests on 21 metals, its reflectance near 633 nm missed the measured one by 4 percentage points in the median, but by 19 to 28 in copper, TiN and AuAl₂, and in an earlier test by 38 in VN."}, "notes": ["The spectrum is that of independent particles, without local fields or spin–orbit coupling. The free electrons' damping isn't calculated, but taken as 0.1 eV. The transitions between bands are smeared by 0.1 eV, and their lifetimes, which would smooth peaks and dips, are left out.", "A reflectance is a flat surface's at normal incidence, and the colour is that of its mirror reflection in daylight. They and ε are means over polarisations. The film is free-standing and has that mean ε, and the sunlight is AM1.5G. The sphere is far smaller than the wavelength, and a value for a range is a mean over photon energy.", "The lowest plasmon is taken as the first energy at which ε₁ rises through zero with an ε₂ under 2, or under 5 if that zero is sharp. The strongest peak of energy loss can lie far higher. Over 8 eV ε₁ often grazes zero, so the plasmon can be many eV wide, and another zero could have counted. Its energy hasn't been tested against measurement."], "structure": {"cell": {"a": 3.185, "c": 9.716}, "sites": [["Hf", "1a", 0, 0, 0], ["Hf", "2g", 0, 0, 0.3218], ["Ni", "2h", 0.5, 0.5, 0.1651], ["Zn", "1d", 0.5, 0.5, 0.5]], "relaxed_in": "r²SCAN", "starting_structure": "a calculated one from the Alexandria database"}, "values": {"unscreened_plasma_energy_of_free_electrons_eV": 4.12, "least_unscreened_plasma_energy_over_polarisations_eV": 3.89, "polarisation_of_plasmon_and_onset": "none, as they are those of the mean ε", "lowest_plasmon_eV": 15.59, "interband_onset_eV": null, "reflectance_percent": {"450 nm": 45, "550 nm": 48, "633 nm": 53, "650 nm": 54}, "permittivity_at_633_nm": {"ε1": -2.5, "ε2": 16}, "interband_ε2": {"0.5 eV": 92, "0.75 eV": 56, "1 eV": 29, "1.25 eV": 19, "1.5 eV": 18, "2 eV": 15, "3 eV": 11, "5 eV": 11}, "plasmonic_quality_−ε1/ε2_at_633_nm": 0.16, "colour_CIELAB": {"L*": 75, "a*": 2, "b*": 4, "C*": 5}, "sunlight_absorbed_by_an_opaque_piece_percent": 43, "daylight_through_a_10_nm_film_percent": 31, "width_of_hyperbolic_range_eV": 0.0, "absorption_of_a_small_sphere_in_water_um2_per_um3": {"400 to 700 nm": 18, "700 to 1350 nm": 6.5}, "mean_interband_ε2_from_800_to_2500_nm": 38}, "ground_state": {"method": "r²SCAN", "program": "dft", "energy_above_hull_meV_per_atom": 100, "magnetic_order": "none"}, "notes_on_the_results": {"notes": ["The free electrons' plasma energy is 4.12 eV (4.2 across c and 3.9 along c). The mean ε₁ first rises through zero at 2.15 eV, but with an ε₂ of 14 that is too damped to count as a plasmon. The lowest zero that is sharp, or has little loss, is the plasmon at 15.59 eV.", "Up to 8 eV, the mean ε₂ of the transitions between bands has a local peak of 13 at 3.8 eV. It is already over 1 at 0.3 eV, the lowest energy that is looked at, so no onset is given. A clear window, in which it stays under 1 just above the plasmon, is looked for only where the plasmon lies under 5 eV.", "At 633 nm, depending on the polarisation, it reflects 51% across c and 58% along c, a contrast of 7 points.", "The absorption of a small sphere of it in water has no strong, clear peak between 0.5 and 5 eV, but rises to 49 μm² per μm³ by 5 eV. The sphere's plasmon needs ε₁ near −3.5 and a small ε₂.", "From 2.03 eV to 2.47 eV, ε₁ is negative for one polarisation and positive for another, and that is the widest of several such stretches. But to count as hyperbolic it has to be larger in size than ε₂ in both, and no such range is 0.05 eV wide. Within that stretch it comes nearest at 2.20 eV, where ε is 2.1 + 15i across c and −3.4 + 12i along c."]}, "run_times": {"this_property": ["r²SCAN single point with independent-particle optics (6 atoms, 588 k-points, 147-point k-mesh for the optics, 120 bands, k·p interpolation between the k-points): 50 s on 4 vCPUs (Intel Xeon)."]}}